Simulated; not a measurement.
{"formula": "Cu(PF6)F", "space_group": "Imma", "property": "magnetic ground state among collinear orders", "method": {"name": "r²SCAN", "program": "dft", "known_error": "On insulators without a U in our tests, it told rightly whether a magnet has a net moment or is an antiferromagnet in 124 of 135, missed measured ordered moments by 0.4 μB on average, and gave an order to 9 of 22 that really have none. Its competing phases and elements may have used any of our builds. Put on one zero, their energies agreed within 0.13 meV per atom in nine of ten, but about one magnetic run in fifty ended in another state."}, "notes": ["The moments are spins alone, and a site's is that within a sphere whose radius is about 0.4 of its atom's shortest bond."], "caution": "Some of these results are doubtful; see the notes after them.", "structure": {"cell": {"a": 6.822, "b": 10.379, "c": 6.583}, "sites": [["Cu", "4c", 0.25, 0.25, 0.25], ["P", "4a", 0, 0, 0], ["F", "4e", 0, 0.25, 0.3534], ["F", "8h", 0, -0.0212, 0.2372], ["F", "16j", 0.1704, 0.1106, 1.0235]], "relaxed_in": "r²SCAN", "starting_structure": "a calculated one from the Open Quantum Materials Database"}, "values": {"magnetic_order": "antiferromagnetic", "kind_of_order_is_decided_in_this_method": true, "net_moment_μB_per_formula_unit": 0.0, "site_moments_μB": {"Cu": [0.75, -0.75]}, "list_of_orders": [{"order": "spins opposed in all of the Cu–Cu pairs at 3.40 Å, none at 6.15 Å and none at 6.59 Å", "energy_meV_per_magnetic_atom": -18.7}, {"order": "spins opposed in all of the Cu–Cu pairs at 3.40 Å, half at 6.15 Å and all at 6.59 Å", "energy_meV_per_magnetic_atom": -18.6}, {"order": "the ground state's order (spins opposed in all of the Cu–Cu pairs at 3.40 Å, all at 6.15 Å and none at 6.59 Å)", "energy_meV_per_magnetic_atom": -18.6}, {"order": "spins opposed in half of the Cu–Cu pairs at 3.40 Å, half at 6.15 Å and none at 6.59 Å", "energy_meV_per_magnetic_atom": -8.9}, {"order": "parallel spins", "energy_meV_per_magnetic_atom": 0}]}, "ground_state": {"method": "r²SCAN", "program": "dft", "energy_above_hull_meV_per_atom": 18}, "notes_on_the_results": {"notes": ["By their coarse meshes of k-points, the list's energies can be several meV off.", "The crystal's relaxation moved far from the starting structure.", "Spins are opposed in all of the Cu–Cu pairs at 3.41 Å. The spins form alternating (110) layers, 2.9 Å apart.", "This is the lowest state found from 14 collinear starts. The list's distances and energies, per Cu, are from rougher runs with fewer k-points, on the structure relaxed from parallel spins. With the two compared states relaxed and with the full k-points, this state lies 19.9 meV per Cu below parallel spins. The list leaves out further states, from −8.9 up.", "Without a U, the gap in r²SCAN of a compound with moments on an open d shell can be several times too narrow."]}}